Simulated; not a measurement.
{"step": "HCOOH* → HCO* + OH*", "covered_by": "(CH3)3CN*, 3 in the cell, or 1.7 a nm²", "face": "Mo(110)", "about": "Part of a network of reactions for the thermal atomic layer deposition of Mo on itself. The slab was cut from the crystal at rev-vdW-DF2's lattice (a = 3.149 Å), and is 6.7 Å thick, with its lowest 50% of atoms held. In rev-vdW-DF2's tests of this slab with Cl, CO and an adatom, a finer k-mesh than the energies' moved an energy of adsorption by up to 0.03 eV (1.5%), a wider cell (where the site was the same) by 0.02 eV (0.8%), and more held layers by 0.02 eV (0.9%), where the percentages are of those energies' mean size. ", "method": "Plane-wave PAW DFT in our DFT code. rev-vdW-DF2 made the structures and vibrations, from starts that learned potentials proposed, and r²SCAN+rVV10, optB88-vdW and RPBE are single points on those structures. optB88-vdW is close kin to rev-vdW-DF2, so their agreement shows little. RPBE has no dispersion, so it binds large fragments too weakly, to the slab and to each other. A star marks what is adsorbed. Energies are electronic, with no zero-point energy unless they say so. PET-MAD ran with D3 dispersion. The slab is Mo100, with its lowest 50 atoms held, in a cell of 1.75 nm² by 25 Å, with a dipole correction. Its k-mesh is 2×2 shifted for structures and 3×3 for energies, which are extrapolated from a Gaussian smearing of 0.2 eV. Each energy had a search for lower electronic states. rev-vdW-DF2's also tested for a magnet, and the other methods have spin only where it found one. In a bond or a structure the slab's atoms are marked (s) and the layer's (l), and z is from the slab's highest atom under the layer alone. Atoms count as bonded within 1.22 times the sum of their covalent radii plus 0.1 Å, and hollows of different stacking aren't told apart. Wavenumbers are with the slab held still, so by the reduced mass the stretch of a bond to one of its atoms is too low, by up to about half where that atom is much the lighter. The layer is held still too, so the stretch of a heavy atom's bond to one of its light atoms can be several times too low. The layer's copies are spectators, and whatever the equation names is added to them. Every structure has that same count, which stay whole on the slab but are arranged anew, and its energy is taken against the layer alone, as its own search arranged it, which needn't be the lowest way. What is added can squeeze the spectators into the rest of a small cell, which can cost more than on a wide face at this coverage. Only a metal atom that is added, bare or in a complex, may bond to spectators, and not if one of its ligands is their like. Any other bond to one counts as another species, and so as another step. Whether such a layer would form, or last at a process's temperature, isn't tested here. Each reactant and product is at its lowest found, in a cell of its own with the whole layer.", "the_layer_alone_in_rev-vdW-DF2": {"copies_by_their_bonds": {"N to 3 Mo": 3}}, "search": "The learned potential PET-MAD began 18 scans and 40 guesses with the bonds half made, tried tops in 112 further arrangements of the spectators, and refined the lowest. DFT tried 3 of its lowest paths, and a lower one may exist. Moves between sites, of the spectators too, are taken to be faster than the step.", "known_errors": ["Against 15 barriers of small molecules on Ru, Rh, Ir and NiAl, derived from measurements (three are those of functionals that match molecular beams, one of them RPBE), the mean absolute error was 0.41 eV (46% of the mean size) in rev-vdW-DF2, 0.50 (55%) in r²SCAN+rVV10, 0.35 (39%) in optB88-vdW and 0.16 (18%) in RPBE. On average rev-vdW-DF2 put the 7 from the gas 0.56 eV (77%) too low, the 5 splittings on the surface 0.29 eV (31%) too low and the 3 recombinations 0.28 eV (22%) too high. In rev-vdW-DF2, 29 differences between them of over 0.2 eV (0.87 on average) were 58% off, and 86% had the right sign. So rev-vdW-DF2 missed our pass mark (0.2 eV and 25%, with differences under 50% off and 85% right in sign). RPBE met it. Trends between faces are barely tested. No measured case had a halogen, a precursor or a large ligand, or was on Mo or a silicide.", "That check is of clean faces. Among spectators only two values were checked, water's binding among O on Ru and CO's barrier to burning among O on Rh (with 0.44 of a layer, against the measured 0.5), and the mean absolute error was 0.18 eV (20% of the mean size) in rev-vdW-DF2, 0.33 (37%) in r²SCAN+rVV10, 0.18 (21%) in optB88-vdW and 0.27 (30%) in RPBE. These are too few for a pass.", "A lower arrangement may exist. A fragment that is no step's reactant has seldom had such a start.", "Of 161 random states and tops on covered faces, a search twice as long from another seed found one lower by over 0.1 eV for 29 (18%), by 1.12 eV at most, and only a higher one for 25. It found one for 1 of the 2 that had none.", "In 14 random cases with no spin in the narrower cells, VASP's r²SCAN+rVV10 gave the saddles' heights over their two ends within 0.008 eV of this program's on average (1.0% of their mean size), and 0.04 eV at worst."], "outcome": "The top is a saddle that was converged on DFT's forces, with a negative curvature along its mode. DFT relaxations from its two sides gave the structures before and after it. Those could stop at 0.05 eV/Å, so either may be a shelf and no true minimum.", "top_above_the_reactants_eV": {"covered": {"rev-vdW-DF2": 0.27, "r²SCAN+rVV10": 0.27, "optB88-vdW": 0.27, "RPBE": 0.3, "range": "0.03 eV, 11% of their mean size (0.00 eV without RPBE)"}, "clean": {"rev-vdW-DF2": 0.25, "r²SCAN+rVV10": 0.28, "optB88-vdW": 0.22, "RPBE": 0.21}}, "top_above_the_free_molecule_eV": {"covered": {"rev-vdW-DF2": -1.46, "r²SCAN+rVV10": -1.71, "optB88-vdW": -1.52, "RPBE": -0.34, "range": "1.37 eV, 109% of their mean size (0.25 eV without RPBE)", "signs": "agree"}, "clean": {"rev-vdW-DF2": -1.44, "r²SCAN+rVV10": -1.65, "optB88-vdW": -1.5, "RPBE": -0.46}}, "top_above_the_products_eV": {"covered": {"rev-vdW-DF2": 1.79, "r²SCAN+rVV10": 1.94, "optB88-vdW": 1.77, "RPBE": 1.76, "range": "0.18 eV, 10% of their mean size (0.17 eV without RPBE)"}, "clean": {"rev-vdW-DF2": 1.75, "r²SCAN+rVV10": 1.91, "optB88-vdW": 1.72, "RPBE": 1.6}}, "reaction_energy_eV": {"covered": {"rev-vdW-DF2": -1.52, "r²SCAN+rVV10": -1.67, "optB88-vdW": -1.5, "RPBE": -1.46, "range": "0.21 eV, 14% of their mean size (0.17 eV without RPBE)", "signs": "agree"}, "clean": {"rev-vdW-DF2": -1.5, "r²SCAN+rVV10": -1.63, "optB88-vdW": -1.49, "RPBE": -1.39}}, "rise_of_the_top_from_the_clean_face_eV": {"rev-vdW-DF2": -0.02, "r²SCAN+rVV10": -0.06, "optB88-vdW": -0.02, "RPBE": 0.11, "range": "0.17 eV, of values near zero (0.04 eV without RPBE)", "signs": "differ, but only by RPBE's"}, "rates": {"about": "By transition-state theory, at kT/h over the highest in free energy of the top and the two sides, with no tunnelling, diffusion or count of equivalent paths. Where two fragments meet, a constant is per site, and is to be multiplied by both coverages. The adsorbate's atoms vibrate harmonically on a rigid slab, with imaginary modes and those under 50 cm⁻¹ raised to that, which understates the entropy of what is loosely bound. They leave out the layer's own vibrations and the entropy of its arrangements.", "°C": [200, 300, 400], "forward": {"rev-vdW-DF2_zero_point_change_to_the_top_eV": -0.07, "rev-vdW-DF2_prefactor_over_the_top_at_300_°C_per_s": "1.1e+13", "log10_rate_constant_per_s": {"rev-vdW-DF2": [10.8, 11.3, 11.6], "r²SCAN+rVV10": [10.9, 11.4, 11.7], "optB88-vdW": [10.9, 11.4, 11.7], "RPBE": [10.6, 11.1, 11.4], "range": [0.3, 0.3, 0.3], "range_without_RPBE": [0.1, 0.1, 0.1]}}, "backward": {"rev-vdW-DF2_zero_point_change_to_the_top_eV": 0.01, "rev-vdW-DF2_prefactor_over_the_top_at_300_°C_per_s": "8.3e+12", "log10_rate_constant_per_s": {"rev-vdW-DF2": [-6.3, -3.0, -0.6], "r²SCAN+rVV10": [-7.9, -4.2, -1.7], "optB88-vdW": [-6.1, -2.7, -0.4], "RPBE": [-5.9, -2.6, -0.3], "range": [2.0, 1.6, 1.4], "range_without_RPBE": [1.8, 1.5, 1.3]}}, "from_the_gas": {"about": "Of an ideal gas that is trapped at every collision, and then either leaves or takes this step, on 15 sites a nm². It assumes a free way to where the path begins, which may be a ready hole in the layer, so the real chance may be orders of magnitude lower.", "collisions_per_site_and_s_at_10_Pa": [12000.0, 11000.0, 10000.0], "log10_chance_per_collision_if_the_way_in_is_free": {"rev-vdW-DF2": [0.0, 0.0, 0.0], "r²SCAN+rVV10": [0.0, 0.0, 0.0], "optB88-vdW": [0.0, 0.0, 0.0], "RPBE": [-0.8, -1.3, -1.7], "range": [0.8, 1.3, 1.7], "range_without_RPBE": [0.0, 0.0, 0.0]}}}, "in_rev-vdW-DF2": {"apart": {"HCOOH*": "O to 2 Mo; C to 1 Mo; O to 1 Mo", "HCO*": "C to 3 Mo; O to 2 Mo", "OH*": "O to 3 Mo"}, "along_the_path": {"before": {"eV_against_the_top_on_the_structures_mesh": -0.27, "parting_C2–O4_Å": 1.48, "bonded": "O to 2 Mo; C to 1 Mo; O to 1 Mo"}, "top": {"eV_against_the_top_on_the_structures_mesh": 0.0, "parting_C2–O4_Å": 1.75, "bonded": "O to 2 Mo (×2); C to 1 Mo"}, "after": {"eV_against_the_top_on_the_structures_mesh": -1.3, "parting_C2–O4_Å": 3.31, "bonded": "O to 2 Mo; C to 2 Mo; O to 3 Mo"}}, "at_the_top": {"bonds_to_the_slab_Å": {"O1–Mo(s)": [2.12, 2.27], "C2–Mo(s)": [2.2], "O4–Mo(s)": [2.17, 2.39]}, "own_bonds_Å": {"O1–C2": 1.36, "C2–H3": 1.11, "C2–O4": 1.75, "O4–H5": 0.98}, "bader_charge_e": -1.17, "bader_charges_e": {"O1": -1.12, "C2": 0.44, "H3": 0.04, "O4": -1.08, "H5": 0.55}, "work_function_eV": {"the_layer_alone": 3.92, "with_it": 3.72}, "wavenumbers_cm-1": "353i 159 176 187 346 369 416 441 521 799 1024 1039 1186 2888 3515", "to_the_nearest_spectators_Å": ["O4–H(l) 3.18", "H3–H(l) 3.23", "O1–H(l) 3.48"], "structure_Å": "O1 0.00 0.00 1.71; C2 -1.32 -0.32 1.81; H3 -1.61 -0.64 2.83; O4 -1.98 1.30 1.78; H5 -1.95 1.85 2.59; Mo(s) 0.60 -1.09 -0.01; Mo(s) -0.36 1.50 0.04; Mo(s) -2.23 -1.13 -0.02; Mo(s) -3.19 1.57 0.00; H(l) -4.90 0.59 2.82; H(l) -3.58 -3.20 2.85; H(l) 1.44 -2.90 2.97"}}, "notes": ["Some of the clean face's values are from a cell of another width."], "doubts": ["The barrier to getting through the layer from the gas has no estimate here, and may be what limits this step."], "run_times": ["a search for a fragment's layers with the learned potential PET-MAD (226 atoms): 4,236 s on 16 vCPUs (AMD EPYC).", "anneals by molecular dynamics, and relaxations with a learned potential, and not DFT (142 atoms): 165 s on one shared H100.", "relaxations with a learned potential, and not DFT (142 atoms): 2 s on one shared H100.", "rev-vdW-DF2 relaxation of a slab in our DFT code, 4 runs (142 atoms): 279 to 338 s each on 16 vCPUs (AMD EPYC).", "rev-vdW-DF2 single point on a slab in our DFT code, with a search for lower electronic states, 2 runs (142 atoms): 83 to 881 s each on 16 vCPUs (AMD EPYC).", "a search for a fragment's poses with the learned potential PET-MAD (105 atoms): 440 s on 16 vCPUs (AMD EPYC).", "a search for a step's saddles with the learned potential PET-MAD, 2 runs (105 to 147 atoms): 1,473 to 2,746 s each on 16 vCPUs (Intel Xeon).", "a search for a fragment's poses among spectators with the learned potential PET-MAD (147 atoms): 764 s on 16 vCPUs (AMD EPYC).", "rev-vdW-DF2 search for a saddle and its ends in our DFT code, with the learned potential PET-MAD choosing the steps (147 atoms): 2,602 s on 16 vCPUs (AMD EPYC).", "r²SCAN+rVV10 single point on a slab in our DFT code, with a search for lower electronic states, 2 runs (142 to 147 atoms): 296 to 320 s each on 16 vCPUs (AMD EPYC).", "optB88-vdW single point on a slab in our DFT code, with a search for lower electronic states, 2 runs (142 to 147 atoms): 107 to 182 s each on 16 vCPUs (AMD EPYC, Intel Xeon).", "RPBE single point on a slab in our DFT code, with a search for lower electronic states, 2 runs (142 to 147 atoms): 97 to 285 s each on 16 vCPUs (AMD EPYC, Intel Xeon).", "a run of our DFT code that needed more memory (147 atoms): 851 s on 16 vCPUs (Intel Xeon).", "rev-vdW-DF2 single point on a slab in our DFT code, with a search for lower electronic states (147 atoms): 1,382 s on 32 vCPUs (Intel Xeon).", "rev-vdW-DF2 force constants of an adsorbate by finite differences in our DFT code (147 atoms): 3,513 s on 16 vCPUs (Intel Xeon)."]}